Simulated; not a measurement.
{"series": "one dangling bond's passivants (at H166, a dangling bond on Si, backed by three N) in a stack of Si₃N₄ on GaN(1-100), by the passivant", "what_changes": "the passivant", "about": "These values are gathered from the members' own records, and the series may have further members that aren't given here. A pair of members is compared in the methods that have both. The methods disagree on it if two put it in opposite orders, each by more than any stated margin, and it's otherwise too close to tell if one is within that margin. Signs are counted likewise. A percentage is null where the mean size is within the margin. Agreement between methods doesn't show that they're right.", "quantities": [{"quantity": "the binding energy against the free atoms or radicals, in eV, with the Fermi level at mid-gap in GaN", "methods_and_checks": ["Plane-wave PAW DFT, with waves that fade out about a cutoff of 510 eV and end at 561, the one k-point (¼, ¼, ¼) and 0.01 eV of Gaussian smearing. The meta-GGA r²SCAN and the screened hybrid HSE06 each relaxed all the atoms, at a fixed lattice. The learned potential PET-MAD proposed the forms. Each defect is in its lowest held charge, and a group such as OH is whole unless a note says otherwise. A layer's band edges are calculated apart, in the same functional on a k-mesh, and lined up by the potential at its inner atoms. They are the bulk material's, and lack a thin layer's confinement, though a monolayer's are those of the lone sheet. A crystal's have r²SCAN's shift from spin–orbit coupling, which nothing else has, and a glass's lie in the tails of its bands. Against 10 measured activation energies of H₂'s reaction with dangling bonds and of the H's loss, with zero-point terms, HSE06 was 0.35 eV off on average (16% of their size). That missed our marks, but beat predicting no change between like cases. The others' mean misses were: HISS 0.36 eV (17%), r²SCAN 0.39 eV (18%). At the Si and Ge of a channel, its barriers counted from H₂ in the gas were on average 0.33 eV too low (21%), and its energies to free an H atom 0.48 eV too high (18%). Some of the measured barriers count from H₂ dissolved in the oxide, which could move that first error by 0.1 eV (6%) either way. Those are all in Si, SiGe, SiC or SiO₂, and no other material's, passivant's or step's energy was checked. r²SCAN's anharmonic X–H stretches were on average 2.6% from 12 measured ones, some of them on free surfaces. That failed our check, as it did no better between like cases than predicting no change. Against 10 measured levels of dangling bonds at Si and SiC under SiO₂, HSE06 was 0.58 eV off on average (28% of the gap). That failed our check, as it did no better between like cases than predicting no change. On Si its +1/0 levels were on average 0.31 eV too low (28%), and its 0/−1 levels 0.13 eV too high (12%). On SiC those of a C adatom over a second-layer C, which may not be the measured centre, were 2.01 eV too high (62%). On the hollow site, which was tried afterwards, its +1/0 level was 0.43 eV too low (13%), and its 0/−1 level 0.92 eV too high (28%). Against 46 measured levels of main-group defects in bulk crystals, placed in the middle of such stacks' channels, HSE06 gave a value for 43, and was 0.13 eV off on average (7% of the gap). That missed our marks, but beat predicting no change between like cases. Against 24 measured levels of transition metals placed likewise, HSE06 was 0.18 eV off on average (13% of the gap). That passed our check. Against 9 measured levels in insulators, which are less surely assigned, HSE06 gave a value for 7, and was 0.54 eV off on average (8% of the insulator's calculated gap), mostly too low. That missed our marks, but beat predicting no change between like cases. Against 36 measured valence offsets at insulators, HSE06 was 0.73 eV off on average (36% of their size), mostly too low. That missed our marks, but beat predicting no change between like cases. HSE06's isotropic hyperfine couplings were a median of 22% from 9 measured ones. That missed our marks, but beat predicting no change between like cases. At the nitride's K centre (a dangling bond on Si with three N behind it), HSE06 had the neutral's spin on that Si, as measured, at 6 of 6 sites, and the measured negative U at 2 of 6 sites (with no value at 1). The mean of its two levels was 1.22 eV too low (27% of the gap). This is no independent check. "], "members": [{"member": "F", "note": "At mid-gap HSE06 has the charge +1 when bare, and 0 with the passivant. The stack was built round an H atom at this site, so a larger passivant may have less room than one that was there as the insulator grew.", "HSE06": 4.45, "HISS": 4.7, "r²SCAN": 4.98}, {"member": "H", "note": "At mid-gap HSE06 has the charge +1 when bare, and 0 with the passivant. With the passivant: In HSE06's charge +2 the stack's own anions have bonded to each other (N175–N297), which takes two holes. A level that makes such a bond may be the stack's own, and the search reaches it beside only some defects.", "HSE06": 2.2, "HISS": 2.36, "r²SCAN": 2.55}], "agreement": {"margin": 0.05, "all methods": {"on_each_member's_sign": {"agree": 2, "disagree": 0}, "on_each_pair's_order": {"agree": 1, "disagree": 0}}, "HISS against HSE06": {"on_each_member's_sign": {"agree": 2, "disagree": 0}, "on_each_pair's_order": {"agree": 1, "disagree": 0}, "mean_difference": 0.205, "mean_absolute_difference_as_percent_of_the_mean_size": 6.2, "mean_absolute_difference_in_changes_between_members_as_percent_of_their_mean_size": 4.0}, "r²SCAN against HSE06": {"on_each_member's_sign": {"agree": 2, "disagree": 0}, "on_each_pair's_order": {"agree": 1, "disagree": 0}, "mean_difference": 0.44, "mean_absolute_difference_as_percent_of_the_mean_size": 13.2, "mean_absolute_difference_in_changes_between_members_as_percent_of_their_mean_size": 8.0}}}, {"quantity": "the energy that passivation takes up, in eV, with atoms exchanged with their elements and the Fermi level at mid-gap in GaN", "methods_and_checks": ["Plane-wave PAW DFT, with waves that fade out about a cutoff of 510 eV and end at 561, the one k-point (¼, ¼, ¼) and 0.01 eV of Gaussian smearing. The meta-GGA r²SCAN and the screened hybrid HSE06 each relaxed all the atoms, at a fixed lattice. The learned potential PET-MAD proposed the forms. Each defect is in its lowest held charge, and a group such as OH is whole unless a note says otherwise. A layer's band edges are calculated apart, in the same functional on a k-mesh, and lined up by the potential at its inner atoms. They are the bulk material's, and lack a thin layer's confinement, though a monolayer's are those of the lone sheet. A crystal's have r²SCAN's shift from spin–orbit coupling, which nothing else has, and a glass's lie in the tails of its bands. Against 10 measured activation energies of H₂'s reaction with dangling bonds and of the H's loss, with zero-point terms, HSE06 was 0.35 eV off on average (16% of their size). That missed our marks, but beat predicting no change between like cases. The others' mean misses were: HISS 0.36 eV (17%), r²SCAN 0.39 eV (18%). At the Si and Ge of a channel, its barriers counted from H₂ in the gas were on average 0.33 eV too low (21%), and its energies to free an H atom 0.48 eV too high (18%). Some of the measured barriers count from H₂ dissolved in the oxide, which could move that first error by 0.1 eV (6%) either way. Those are all in Si, SiGe, SiC or SiO₂, and no other material's, passivant's or step's energy was checked. r²SCAN's anharmonic X–H stretches were on average 2.6% from 12 measured ones, some of them on free surfaces. That failed our check, as it did no better between like cases than predicting no change. Against 10 measured levels of dangling bonds at Si and SiC under SiO₂, HSE06 was 0.58 eV off on average (28% of the gap). That failed our check, as it did no better between like cases than predicting no change. On Si its +1/0 levels were on average 0.31 eV too low (28%), and its 0/−1 levels 0.13 eV too high (12%). On SiC those of a C adatom over a second-layer C, which may not be the measured centre, were 2.01 eV too high (62%). On the hollow site, which was tried afterwards, its +1/0 level was 0.43 eV too low (13%), and its 0/−1 level 0.92 eV too high (28%). Against 46 measured levels of main-group defects in bulk crystals, placed in the middle of such stacks' channels, HSE06 gave a value for 43, and was 0.13 eV off on average (7% of the gap). That missed our marks, but beat predicting no change between like cases. Against 24 measured levels of transition metals placed likewise, HSE06 was 0.18 eV off on average (13% of the gap). That passed our check. Against 9 measured levels in insulators, which are less surely assigned, HSE06 gave a value for 7, and was 0.54 eV off on average (8% of the insulator's calculated gap), mostly too low. That missed our marks, but beat predicting no change between like cases. Against 36 measured valence offsets at insulators, HSE06 was 0.73 eV off on average (36% of their size), mostly too low. That missed our marks, but beat predicting no change between like cases. HSE06's isotropic hyperfine couplings were a median of 22% from 9 measured ones. That missed our marks, but beat predicting no change between like cases. At the nitride's K centre (a dangling bond on Si with three N behind it), HSE06 had the neutral's spin on that Si, as measured, at 6 of 6 sites, and the measured negative U at 2 of 6 sites (with no value at 1). The mean of its two levels was 1.22 eV too low (27% of the gap). This is no independent check. "], "members": [{"member": "F", "note": "At mid-gap HSE06 has the charge +1 when bare, and 0 with the passivant. The stack was built round an H atom at this site, so a larger passivant may have less room than one that was there as the insulator grew.", "HSE06": -3.67, "HISS": -4.05, "r²SCAN": -4.12}, {"member": "H", "note": "At mid-gap HSE06 has the charge +1 when bare, and 0 with the passivant. With the passivant: In HSE06's charge +2 the stack's own anions have bonded to each other (N175–N297), which takes two holes. A level that makes such a bond may be the stack's own, and the search reaches it beside only some defects.", "HSE06": 0.07, "HISS": -0.1, "r²SCAN": -0.22}], "agreement": {"margin": 0.05, "all methods": {"on_each_member's_sign": {"agree": 1, "disagree": 1}, "on_each_pair's_order": {"agree": 1, "disagree": 0}}, "HISS against HSE06": {"on_each_member's_sign": {"agree": 1, "disagree": 1}, "on_each_pair's_order": {"agree": 1, "disagree": 0}, "mean_difference": -0.275, "mean_absolute_difference_as_percent_of_the_mean_size": 14.7, "mean_absolute_difference_in_changes_between_members_as_percent_of_their_mean_size": 5.6}, "r²SCAN against HSE06": {"on_each_member's_sign": {"agree": 1, "disagree": 1}, "on_each_pair's_order": {"agree": 1, "disagree": 0}, "mean_difference": -0.37, "mean_absolute_difference_as_percent_of_the_mean_size": 19.8, "mean_absolute_difference_in_changes_between_members_as_percent_of_their_mean_size": 4.3}}}]}